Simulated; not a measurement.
{"formula": "Cs4Pm3YS8", "space_group": "R-3m", "property": "refractive index and optical absorption", "method": {"name": "r²SCAN+rVV10 by independent particles, moved to HSE06's gap, without excitons, local fields, phonons or spin–orbit coupling", "program": "our DFT code", "known_error": "We have no test with 4f electrons held in the core, and in our tests on 54 other crystals with direct gaps over 1.2 eV, it missed the refractive index measured below the gap by 3% on average."}, "notes": ["The 4f electrons of Pm are held in the core, so every transition from or to them is missing, and the real crystal can absorb light below these onsets.", "The onsets share the error of HSE06's gap. In our tests on six semiconductors with 4f electrons in the core, HSE06's gap was narrower than the measured one, mostly an edge of absorption, by 0.35 eV on average and by up to 0.6.", "The remaining notes are on the crystal's structure and ground state.", "Pm is calculated as trivalent, with its 4f electrons held in the core, so their moment and levels are left out. Its PAW file is pslibrary's, regenerated with an added f projector that was set by agreement with VASP.", "The gap in r²SCAN+rVV10 is usually too narrow, but the 4f levels that are left out, above all Pr's and Tb's, can really lie inside a wide gap, and make the real one narrower still."], "structure": {"cell": {"a": 8.293, "c": 24.134}, "sites": [["Cs", "3a", 0, 0, 0], ["Cs", "9e", 0.5, 0, 0], ["Pm", "9d", 0.5, 0, 0.5], ["Y", "3b", 0, 0, 0.5], ["S", "6c", 0, 0, 0.2294], ["S", "18h", 0.1637, 0.8363, 0.5619]], "relaxed_in": "r²SCAN+rVV10", "starting_structure": "a calculated one from the Alexandria database"}, "values": {"refractive_index_at_long_wavelengths": 2.18, "electronic_permittivity": 4.75, "refractive_index_at_589_nm": 2.29, "refractive_index_at_589_nm_by_polarisation": {"across c": 2.32, "along c": 2.23}, "birefringence_at_long_wavelengths": 0.068, "birefringence_at_589_nm": 0.087, "abbe_number": 14, "onset_of_direct_absorption_at_1_per_μm_eV": 3.41, "onset_above_band_gap_eV": 0.42, "onset_of_direct_absorption_at_10_per_μm_eV": 3.61, "direct_absorption_at_589_nm_per_μm": 0, "efficiency_of_an_ideal_solar_cell_0.5_μm_thick_by_direct_absorption_percent": 1.6}, "ground_state": {"method": "r²SCAN+rVV10", "program": "our DFT code", "energy_above_hull_meV_per_atom": 5, "magnetic_order_without_4f_moments": "none"}, "notes_on_the_results": {"notes": ["Every transition is moved up by 0.60 eV, which makes the least direct gap 3.00 eV, as in HSE06. That is also its band gap. The calculated cell is nearly 4 copies of a smaller one, whose bands it folds together, so the least direct gap here may be an indirect gap of that smaller cell.", "The transition across r²SCAN+rVV10's least direct gap, at Γ in this cell's folded zone, is weak: its Kane energy 2|p|²/m is 0.01 eV, as a mean over polarisations (0.02 across c and 0.00 along c). Several states lie at each end, and the Kane energy is summed over those at one end. The first transition at that point whose mean Kane energy is 1 eV or more lies 0.42 eV higher.", "Direct absorption that is under 1 per μm, but can still matter in a thick piece, begins at the least direct gap of 3.00 eV.", "The polarisations' onsets lie close together: their spread, from where one reaches 1 per μm to where all do, is 0.02 eV.", "Up to 10 eV, the mean ε₂, smoothed by 0.1 eV, has peaks of 5.2 at 4.4 eV and 9.0 at 7.5 eV.", "Sunlight (AM1.5G) offers 1.9 mA/cm² above the band gap of 3.00 eV, of which a film 500 nm thick on a mirror, with no reflection at its front, absorbs 0.6. With only the radiative loss of a perfect absorber with that gap, a film's efficiency would be 1.6%."]}, "run_times": {"this_property": ["Our DFT code, HSE06 single point with band energies (16 atoms, 25 k-points, bands at 3 k-points): 2.7 min on 16 vCPUs (Intel Xeon).", "Our DFT code, r²SCAN+rVV10 single point with independent-particle optics (16 atoms, 50 k-points, 168 bands, k·p interpolation between the k-points): 2.2 min on 4 vCPUs (Intel Xeon).", "Our DFT code, r²SCAN+rVV10 single point with independent-particle optics (16 atoms, 50 k-points, 1 k-point for the optics, 51 empty bands): 64 s on 4 vCPUs (Intel Xeon).", "Together these used 57 vCPU-minutes."]}}